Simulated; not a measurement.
{"formula": "Ca6Sn2NSe", "space_group": "Fm-3m", "property": "relaxed structure and formation energy", "method": {"name": "r²SCAN+rVV10", "program": "dft", "known_error": "On compounds with a large volume per atom in our tests, it missed measured formation enthalpies by 0.06 eV per atom and volumes by 1.7% on average. Its competing phases and elements may have used any of our builds. Put on one zero, their energies agreed within 0.13 meV per atom in nine of ten, but about one magnetic run in fifty ended in another state."}, "notes": ["A learned potential took the relaxation's first steps, and DFT finished it. No distortion of lower symmetry was looked for, except any that an order of spins or orbitals brings, so the crystal may be unstable against one.", "The values with spin–orbit coupling rest on a further run, with no atom moved. All the others leave it out.", "The hull is built from a list of measured and predicted phases of these elements, in the same method. Most of those were relaxed by a learned potential and then loosely by DFT, which in a few left the potential's cell as it was.", "The states at the Fermi level are averaged over about 0.1 eV.", "Our list of phases has no other structure of this formula, so none was compared."], "structure": {"cell": {"a": 10.256}, "sites": [["Ca", "24e", 0.2312, 0, 0], ["Sn", "8c", 0.25, 0.25, 0.25], ["N", "4a", 0, 0, 0], ["Se", "4b", 0.5, 0.5, 0.5]], "relaxed_in": "r²SCAN+rVV10", "before_relaxation": {"source": "a calculated one from the Alexandria database", "space_group": "Fm-3m", "cell": {"a": 10.354}, "sites": [["Ca", "24e", 0.2311, 0, 0], ["Sn", "8c", 0.25, 0.25, 0.25], ["N", "4a", 0, 0, 0], ["Se", "4b", 0.5, 0.5, 0.5]]}}, "values": {"formation_energy_eV_per_atom": -1.138, "energy_above_hull_meV_per_atom": 76, "cohesive_energy_eV_per_atom": 3.91, "band_gap_eV": 0.0, "states_at_fermi_level_per_eV_per_atom": 0.58, "unenhanced_sommerfeld_coefficient_mJ_per_K2_per_mol_of_atoms": 1.36, "density_g_per_cm3": 3.52, "volume_Å3_per_atom": 26.97, "magnetic_order": "none", "formation_energy_with_spin_orbit_eV_per_atom": -1.14, "band_gap_with_spin_orbit_eV": 0.0, "states_at_fermi_level_with_spin_orbit_per_eV_per_atom": 0.54, "dimensions_of_bonding": 3, "is_polar": false, "nearest_neighbours_Å": {"Ca–N": 2.37, "Ca–Se": 2.76, "Ca–Sn": 3.63}, "neighbours": {"Ca": "1 N at 2.37 Å, 1 Se at 2.76 Å (N–Ca–Se 180°), 4 Ca at 3.35 Å and 4 Sn at 3.63 Å", "Sn": "12 Ca at 3.63 Å [cuboctahedron]", "N": "6 Ca at 2.37 Å [NCa₆ octahedron]", "Se": "6 Ca at 2.76 Å [SeCa₆ octahedron]"}, "lowest_mixture_of_other_formulas": [{"formula": "Ca9Sn3N2", "space_group": "P-3m1", "share_of_atoms": 0.35, "formation_energy_eV_per_atom": -0.951, "structure_is_from": "Alexandria"}, {"formula": "Ca7Sn3N2", "space_group": "Cmmm", "share_of_atoms": 0.3, "formation_energy_eV_per_atom": -0.99, "structure_is_from": "Alexandria"}, {"formula": "CaSe", "space_group": "Fm-3m", "share_of_atoms": 0.2, "formation_energy_eV_per_atom": -2.337, "structure_is_from": "the Materials Project"}, {"formula": "Ca2Sn", "space_group": "Pnma", "share_of_atoms": 0.15, "formation_energy_eV_per_atom": -0.78, "structure_is_from": "the Materials Project"}], "energy_above_that_mixture_meV_per_atom": 76}, "notes_on_the_results": {"notes": ["The formation energy is relative to fcc Ca, grey Sn, N₂ molecules and trigonal Se.", "Weak moments appear on a coarse mesh of k-points, but not on the finest."]}, "run_times": {"relaxation_and_ground_state": ["The learned potential PET-MAD, first guess at the structure, which DFT may not use (10 atoms): 10 s on 4 vCPUs (AMD EPYC).", "r²SCAN+rVV10 single point, 6 runs (10 atoms): from 6 s (5×5×5 k-mesh, light settings) to 20 s (5×5×5 k-mesh, spin-polarised, light settings) on 4 vCPUs (AMD EPYC), summing to 73 s.", "r²SCAN+rVV10 single point, 2 runs (20 atoms, 64 k-points, spin-polarised, light settings): 12 to 18 s each on 16 vCPUs (AMD EPYC).", "r²SCAN+rVV10 relaxation, 4 runs (10 atoms): from 8 s (7×7×7 k-mesh, 3 steps) to 19 s (7×7×7 k-mesh, spin-polarised, 3 steps) on 16 vCPUs (AMD EPYC), summing to 51 s.", "r²SCAN+rVV10 single point with band energies (10 atoms, 6×6×6 k-mesh, bands at 47 k-points): 9 s on 16 vCPUs (AMD EPYC).", "r²SCAN+rVV10 single point with density of states (10 atoms, 4×4×4 k-mesh, 8×8×8 k-mesh for the density of states): 15 s on 4 vCPUs (AMD EPYC).", "r²SCAN+rVV10+SOC single point with density of states (10 atoms, 4×4×4 k-mesh, 8×8×8 k-mesh for the density of states): 12 s on 16 vCPUs (AMD EPYC).", "Together these used 34 vCPU-minutes."]}}